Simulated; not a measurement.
{"property": "capture of carriers at a defect's level", "host": "orthorhombic Si₂N₂O", "formula": "Si2N2O", "space_group": "Cmc2_1", "defect": "a vacancy of Si", "symbol": "v_Si", "level": "(0/-1)", "method": "Every value is calculated by DFT, and not measured, in our plane-wave PAW DFT code. Each is under its method's name: the screened hybrid HSE06; DD-r²SCAN, which is r²SCAN with a share of 1/ε∞ = 0.311 of unscreened exact exchange; the middle-range hybrid HISS; or plain r²SCAN, whose gap is too narrow. The cell has 160 sites, on r²SCAN's lattice, with one mean-value k-point and smooth cutoffs centred on 510 eV (HSE06 and HISS) and 540 eV (DD-r²SCAN and r²SCAN). Each charge's start came from a search of many sites, shapes and spins in r²SCAN and HSE06, on an earlier build. HSE06 relaxed those starts. To find two states that a downhill path joins, one charge's structure is then given the other charge and relaxed. Each method relaxed both states at those spins, and followed each along the line through the minima, with closed shells kept unpolarised. Lower electronic states were searched for at both minima's structures, and not at the other points. The points take a looser SCF tolerance than the default, which moved a test's energy by under 0.2 meV. Where the carrier leaves its orbital on the defect, the difference of the two curves is extended as a straight line. Levels have Kumagai and Oba's correction (Phys. Rev. B 89, 195205), and count from that method's own band edges. The ions beyond the cell are added, as a second vibration that a point charge displaces, to the relaxation energies, Huang–Rhys factors, light, barriers and cross-sections. Cross-sections follow Alkauskas, Yan and Van de Walle (Phys. Rev. B 90, 075202), on each method's anharmonic curves. All take HSE06's electron–phonon coupling with the bands within 26 meV of the edge, uncorrected for the cell's charge, and a point charge's Sommerfeld factor at HSE06's harmonic mean mass. That analysis is by our own code. There is no spin–orbit coupling, dispersion term, vibrational entropy or narrowing of the gap by vibrations.", "lab_check": {"result": "This kind missed most of the marks that were set before it was compared with measurements. Only its levels passed. The figures are HSE06's, mostly for Si, Ge and GaN, and no gate oxide or silicon nitride was checked.", "levels": "Passed in HSE06 and DD-r²SCAN, and missed in the other two. 55 of 57 were found, and missed by 0.13 eV on average (10% of the gap), and by up to 0.67. DD-r²SCAN's missed by 0.13, HISS's by 0.18 and r²SCAN's by 0.28. Differences within a host missed by 0.14 eV, which is 90% of their mean size, though those over 0.2 eV had the right sign in 93% of pairs. The only three in oxides (Ga₂O₃ and ZnO) were all about 0.4 eV too shallow (34 to 71% of their depth). HSE06's gaps of GaN and AlN are 8% too narrow, and the other hybrids' 5 to 16% too wide. Oxides' gaps may be further off.", "relaxation_energies": "Missed. 20 were too large by 0.17 eV on average (53% of the measured mean), as an offset and not a factor, and the other hybrids' were larger still. In GaN about 0.07 eV of that comes from how the measured ones are defined. Changes within a host were good to 28%, and those over 0.1 eV had the right sign in 96% of pairs. Ten phonon energies were 37% too low, largely as they leave out the ions beyond the cell.", "light": "Missed. All 16 energies were too low, by 0.45 eV on average (17%; DD-r²SCAN's missed by 12% and HISS's by 11%) and by up to 1.3 in ZnO, though changes over 0.2 eV within a host all had the right sign. Ten widths in GaN were within 11% on average, but their order was unreliable.", "cross_sections": "Missed badly. 30 of 44 got a value. The 16 that release under three times their relaxation energy were off by a median factor of 10, and by up to 10⁵. The other 14 were off by a median factor of about 6,000, and by up to 10¹⁰ or more, nearly all too low, as were all 7 at attractive centres.", "barriers": "Missed. The cross-sections' own had a value for only 11, which missed by 0.02 eV on average, or as much as their size. Of the 16 classical barriers on the curves, 8 were under 0.1 eV, and the rest were 0.12 to 2.3 eV. So a high barrier or a small cross-section here doesn't show that the real capture is slow."}, "known_error": "A random sample, of 69 levels of 25 defects, was repeated in HSE06 in a cell about twice as large, at one k-point. In gaps over 2 eV the levels moved by 0.3% of the gap on average, the relaxation energies by 1.5% of their mean and the barriers by 5% of theirs. In narrower gaps those were 1.3%, 7% and 27%, the last mostly in a few cases. Cross-sections typically moved under twofold, but at worst by over 10⁵ (in Ge). By the later, fuller set of those repeats, about one in nine distances between the minima, and one in seven Huang–Rhys factors, moved by 10% or more. Searching 26 crossings in all coordinates changed their barriers by about 20% of their mean, and lowered 5 by over 0.1 eV. In a small cell, VASP's HSE06 repeated 172 sums of the two relaxation energies to 0.3% of their mean in the wider gaps, and to 0.5% in the narrower. In one more it ended in another electronic state, and was 55% higher. A barrier that rests on an extended curve is rough. Searching 61 defects again, with three times the random moves, found a lower state at 7 of their 183 stable charges (4%).", "definitions": "Q is the mass-weighted distance along the straight line from the higher charge's minimum (x = 0) to the lower's (x = 1). A charge's relaxation energy is its energy at the other's structure above its own minimum. Its phonon energy is from the cell's curvature along Q about that minimum, and its Huang–Rhys factor counts the phonons in its relaxation. A barrier on the curves is the least classical energy at which the two states meet, with the carrier at its band's edge. Tunnelling or a crossing off the line can make a real activation energy far lower, and a repulsive centre's field adds to it. Marcus's is (released − λ)²/4λ, for the mean relaxation energy λ, where the two are within twofold. A capture is inverted if it releases more than the final charge's relaxation energy. Light's energies are vertical ones, between the level and that band's edge. They're given where they lie in the gap and both charges keep the carrier on the defect, and don't show that it glows. A width is at half height, for a Gaussian. It takes one vibration along the line for all those in the cell, and so is narrower than they would give wherever soft and stiff ones both take part. A cross-section is for direct capture by many phonons alone, into one final structure, and is the coefficient over √(3kT/m), with the density-of-states mass. It leaves out capture through excited or hydrogen-like states, other vibrations, Auger capture and light, so a real one can be far larger. The carrier is taken to be in its band, though many oxides trap holes by themselves. A host's atom between the sites, with an empty site beside it, has sometimes just swung aside by about 1 Å, with its bonds whole. A small v is a vacancy.", "band_gap_eV": {"HSE06": 6.6, "DD-r²SCAN": 8.05, "HISS": 7.43, "r²SCAN": 5.63}, "level_above_valence_band_eV": {"HSE06": 3.2, "DD-r²SCAN": 3.88, "HISS": 3.58, "r²SCAN": 2.57}, "distance_between_the_minima_u½Å": {"HSE06": 1.33, "DD-r²SCAN": 1.25, "HISS": 1.25, "r²SCAN": 1.37}, "longest_move_of_an_atom_Å": {"HSE06": 0.12, "DD-r²SCAN": 0.11, "HISS": 0.11, "r²SCAN": 0.13}, "part_of_each_relaxation_energy_from_ions_beyond_the_cell_eV": 0.24, "states": [{"charge": 0, "net_spin_μB": 0, "structure_in_HSE06": "One N lies 0.97 Å from a 4-fold site of Si, with 2 N at 1.28 to 1.31 Å. A 3-fold site of N is empty, 1.99 Å from the N. Of the host's other atoms, these have drawn together: Si–Si from 3.04 to 2.49 Å.", "relaxation_energy_eV": {"HSE06": 1.14, "DD-r²SCAN": 1.25, "HISS": 1.26, "r²SCAN": 1.03}, "phonon_energy_meV": {"HSE06": 67, "DD-r²SCAN": 76, "HISS": 75, "r²SCAN": 61}, "Huang_Rhys_factor": {"HSE06": 15.0, "DD-r²SCAN": 15.0, "HISS": 15.0, "r²SCAN": 15.0}}, {"charge": -1, "net_spin_μB": 1, "structure_in_HSE06": "One N lies between the sites, with 2 N at 1.38 to 1.40 Å. A 4-fold site of Si is empty, 1.02 Å from the N. A 3-fold site of N is empty, 1.91 Å from the N. The two empty sites are 1.72 Å apart. Of the host's other atoms, these have drawn together: Si–Si from 3.04 to 2.47 Å.", "relaxation_energy_eV": {"HSE06": 1.16, "DD-r²SCAN": 1.26, "HISS": 1.26, "r²SCAN": 1.09}, "phonon_energy_meV": {"HSE06": 65, "DD-r²SCAN": 73, "HISS": 73, "r²SCAN": 61}, "Huang_Rhys_factor": {"HSE06": 16.0, "DD-r²SCAN": 16.0, "HISS": 16.0, "r²SCAN": 16.0}}], "electron_capture": {"reaction": "v_Si(0) + e⁻ → v_Si(-1)", "centre": "neutral", "energy_released_eV": {"HSE06": 3.39, "DD-r²SCAN": 4.17, "HISS": 3.85, "r²SCAN": 3.06}, "Marcus's_barrier_eV": {"HSE06": 1.09, "DD-r²SCAN": 1.69, "HISS": 1.34, "r²SCAN": 0.95}, "emitted_light_eV": {"HSE06": 2.23, "DD-r²SCAN": 2.91, "HISS": 2.6, "r²SCAN": 1.98}, "its_width_at_0_K_eV": {"HSE06": 0.71, "DD-r²SCAN": 0.77, "HISS": 0.76, "r²SCAN": 0.68}, "absorbed_light_that_frees_the_carrier_eV": {"HSE06": 4.54, "DD-r²SCAN": 5.42, "HISS": 5.11, "r²SCAN": 4.09}, "direct_multiphonon_cross_section_at_300_K_cm²": {"HSE06": 1.6e-22, "DD-r²SCAN": "under 1e-24", "HISS": 8.2e-24, "r²SCAN": 1.7e-21}, "in_HSE06": {"coupling_eV_per_u½Å": 0.023, "coupling_taken_at": "v_Si(-1)", "Sommerfeld_factor_at_300_K": 1.0, "coefficient_at_300_K_cm³_per_s": 2.7e-15, "cross_section_cm²": {"150 K": 1e-22, "450 K": 4.9e-22}, "its_activation_energy_near_300_K_eV": 0.05}}, "hole_capture": {"reaction": "v_Si(-1) + h⁺ → v_Si(0)", "centre": "attractive", "energy_released_eV": {"HSE06": 3.2, "DD-r²SCAN": 3.88, "HISS": 3.58, "r²SCAN": 2.57}, "Marcus's_barrier_eV": {"HSE06": 0.91, "DD-r²SCAN": 1.37, "HISS": 1.07, "r²SCAN": 0.54}, "emitted_light_eV": {"HSE06": 2.06, "DD-r²SCAN": 2.62, "HISS": 2.32, "r²SCAN": 1.53}, "its_width_at_0_K_eV": {"HSE06": 0.69, "DD-r²SCAN": 0.75, "HISS": 0.75, "r²SCAN": 0.64}, "absorbed_light_that_frees_the_carrier_eV": {"HSE06": 4.36, "DD-r²SCAN": 5.13, "HISS": 4.83, "r²SCAN": 3.65}, "doubts_on_the_cross_section": "An attractive centre often captures much faster through its hydrogen-like states.", "direct_multiphonon_cross_section_at_300_K_cm²": {"HSE06": 1.7e-20, "DD-r²SCAN": 6.2e-23, "HISS": 4.3e-21, "r²SCAN": 2.5e-18}, "its_range_among_the_hybrids_in_decades": 2.4, "in_HSE06": {"coupling_eV_per_u½Å": 0.015, "coupling_taken_at": "v_Si(0)", "Sommerfeld_factor_at_300_K": 41.0, "coefficient_at_300_K_cm³_per_s": 1.3e-13, "cross_section_cm²": {"150 K": 1.7e-20, "450 K": 3.8e-20}, "its_activation_energy_near_300_K_eV": 0.03}}, "agreement_between_methods": {"the_level_lies": {"in the gap's lower half": "HSE06, DD-r²SCAN, HISS and r²SCAN"}, "the_lower_barrier_on_the_curves_is": {"neither, within 0.05 eV or both too high": "HSE06", "the hole's": "DD-r²SCAN, HISS and r²SCAN"}, "the_electron's_capture_is": {"inverted": "HSE06, DD-r²SCAN, HISS and r²SCAN"}, "the_hole's_capture_is": {"inverted": "HSE06, DD-r²SCAN, HISS and r²SCAN"}, "range_of_λ_among_the_hybrids_as_percent_of_its_mean": 9}, "atoms_in_HSE06": {"orbital_that_takes_the_carrier": "By Löwdin's projections at x = 0.5 and one k-point, which can make like atoms differ, it has 50% on N1 (mostly p), 19% on N2 (mostly p) and 15% on N3 (mostly p), and 0% on the half of the atoms that is furthest from the defect.", "bonds_and_near_distances_that_change_most_Å_from_0_to_-1": ["N1–N3 1.309 → 1.400", "N1–N2 1.284 → 1.375", "Si5–N2 1.843 → 1.756", "Si3–N3 1.815 → 1.744", "Si6–N3 1.810 → 1.745", "Si4–N2 1.774 → 1.711"], "columns": "atom | place at x = 0, in Å from the defect's middle | move to x = 1, in Å | moments at x = 0 and 1, in μB | Bader charges likewise", "nearest_atoms": ["N1 | -0.29 0.03 0.95 | -0.06 0.00 -0.10 | 0.00 0.57 | 0.04 -0.12", "N3 | -0.07 -1.12 1.55 | 0.03 -0.04 -0.02 | 0.00 0.12 | -1.27 -1.54", "Si1 | -0.54 0.96 -1.76 | 0.01 -0.01 0.04 | 0.00 0.00 | 2.42 2.42", "Si2 | 0.54 -1.28 -1.77 | -0.01 0.00 0.02 | 0.00 0.00 | 2.46 2.45", "O1 | 2.21 0.50 1.03 | 0.06 0.04 0.06 | 0.00 0.01 | -1.60 -1.60", "Si3 | -0.72 -2.57 0.67 | 0.01 0.03 0.03 | 0.00 0.02 | 3.22 3.23", "Si5 | -0.58 2.73 0.68 | 0.00 -0.02 0.03 | 0.00 0.02 | 3.22 3.22", "Si6 | 0.61 -1.44 3.20 | 0.01 0.02 -0.07 | 0.00 0.03 | 3.23 3.23", "O2 | -2.15 3.05 0.93 | 0.00 0.09 -0.04 | 0.00 0.00 | -1.69 -1.69"]}, "curves_in_HSE06": {"columns": "x | Q in u½Å | the cell's energy in eV above its own minimum, of v_Si(0) | of v_Si(-1). Brackets mark a point that the curve leaves out, as one charge's electrons are changing their state there or before it, and a dash one that wasn't obtained.", "points": ["-1.59 | -2.13 | 2.606 | (6.172)", "-0.78 | -1.04 | 0.607 | 2.939", "-0.39 | -0.52 | 0.146 | 1.773", "0.00 | 0.00 | 0.000 | 0.918", "0.25 | 0.33 | 0.059 | 0.515", "0.50 | 0.67 | 0.232 | 0.228", "0.75 | 1.00 | 0.515 | 0.057", "1.00 | 1.33 | 0.902 | 0.000", "1.39 | 1.86 | 1.699 | 0.139", "1.82 | 2.42 | 2.789 | 0.598", "2.25 | 3.00 | 4.110 | 1.398", "2.71 | 3.61 | 5.692 | 2.597"]}, "host_crystal": {"primitive_cell_Å": ["0.0000 0.0000 4.8559", "4.4423 2.7505 0.0000", "-4.4423 2.7505 0.0000"], "supercell_matrix": [[-2, 2, 1], [-2, -2, -1], [0, -2, 1]], "nearest_image_Å": 13.5, "means_over_directions_in_r²SCAN": {"optical_permittivity": 3.21, "static_permittivity": 5.98, "mean_longitudinal_optical_phonon_meV": 130}, "masses_of_one_band_and_valley_in_HSE06": {"electron": {"density_of_states": 0.46, "harmonic_mean": 0.46}, "hole": {"density_of_states": 2.3, "harmonic_mean": 2.3}}}, "notes_on_the_results": {"notes_with_values_in_HSE06_unless_they_name_another_method": ["This v_Si(-1) lies 0.34 eV above the lowest that was found at that charge, and so is metastable. The level between the two charges' lowest states is at 2.86 eV from the valence band's edge.", "v_Si(-1) is never the lowest charge (a negative U), by at least 0.25 eV: 0 and -2 are equal at 2.61 eV from the valence band's edge."]}, "run_times": ["HSE06 relaxation and search for lower electronic states in our DFT code, 4 runs (159 atoms): 17 to 63 s each on one H100.", "HSE06 in our DFT code: both charges' relaxations, the points of both curves, and the searches for lower electronic states (159 atoms): 130 s on one H100.", "HSE06 relaxation of the perfect supercell, and band edges in the primitive cell, in our DFT code (160 atoms): 15 s on one H200.", "HSE06 electron–phonon couplings with the band edges in our DFT code (159 atoms): 114 s on one H100.", "DD-r²SCAN in our DFT code: both charges' relaxations, the points of both curves, and the searches for lower electronic states (159 atoms): 185 s on one H100.", "DD-r²SCAN relaxation of the perfect supercell, and band edges in the primitive cell, in our DFT code (160 atoms): 26 s on one H200.", "HISS in our DFT code: both charges' relaxations, the points of both curves, and the searches for lower electronic states (159 atoms): 176 s on one H100.", "HISS relaxation of the perfect supercell, and band edges in the primitive cell, in our DFT code (160 atoms): 36 s on one H200.", "r²SCAN in our DFT code: both charges' relaxations, the points of both curves, and the searches for lower electronic states (159 atoms): 584 s on 32 vCPUs (AMD EPYC 9755).", "r²SCAN relaxation of the perfect supercell, and band edges in the primitive cell, in our DFT code (160 atoms): 18 s on 32 vCPUs (AMD EPYC)."]}